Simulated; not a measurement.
{"formula": "InAlSnF6", "space_group": "Cm", "property": "electronic permittivity and Born charges", "method": {"name": "HSE06 perturbation theory, with the ions held, on the structure from r²SCAN+rVV10", "program": "dft", "known_error": "In our tests of HSE06 on 19 crystals without moments, the electronic permittivity was typically 2% from the measured one, and at worst 35% too low."}, "notes": ["The indices and the reflectance, at normal incidence, hold well below the gap and above the vibrations, and the polarisability is by Clausius and Mossotti's relation. A single permittivity is a mean over directions, and the single index and the reflectance follow from the mean electronic permittivity. The principal indices are listed lowest first, and the birefringence is their spread.", "Tensors have x along a and y in the plane of a and b, and a Born tensor is that of the atom at its site's listed position, with a row for each direction of the field. An element's sites are numbered in the structure's order.", "The structure's stability wasn't tested in HSE06.", "The values leave out spin–orbit coupling.", "The remaining notes are on the crystal's structure and ground state.", "The gap of a halide in r²SCAN+rVV10 is typically 25 to 35% too narrow, by our tests."], "values": {"electronic_permittivity": 2.98, "refractive_index": 1.73, "principal_refractive_indices": [1.7, 1.712, 1.768], "birefringence": 0.068, "reflectance_below_the_gap": 0.071, "electronic_polarisability_Å3_per_formula_unit": 12.8, "electronic_permittivity_tensor": [[3.12, 0, 0.05], [0, 2.93, 0], [0.05, 0, 2.9]], "born_charges_e": [{"site": "In", "mean": 1.91, "tensor": [[1.86, 0, -0.18], [0, 1.82, 0], [-0.07, 0, 2.03]]}, {"site": "Al", "mean": 3.11, "tensor": [[3.59, 0, 0.06], [0, 3.23, 0], [0.07, 0, 2.5]]}, {"site": "Sn", "mean": 3.17, "tensor": [[3.5, 0, -0.06], [0, 3.39, 0], [-0.2, 0, 2.64]]}, {"site": "F1", "mean": -1.31, "tensor": [[-1.55, 0, 0.76], [0, -1.11, 0], [0.62, 0, -1.28]]}, {"site": "F2", "mean": -1.31, "tensor": [[-1.46, 0, -0.27], [0, -1.1, 0], [-0.3, 0, -1.36]]}, {"site": "F3", "mean": -1.37, "tensor": [[-1.27, 0.05, -0.03], [0.12, -1.66, -0.34], [-0.04, -0.37, -1.19]]}, {"site": "F4", "mean": -1.41, "tensor": [[-1.7, 0.3, -0.12], [0.4, -1.45, -0.46], [-0.02, -0.41, -1.08]]}]}, "structure": {"cell": {"a": 9.117, "b": 6.019, "c": 4.92, "beta": 90.42}, "sites": [["In", "2a", 0, 0, 0], ["Al", "2a", 0.3351, 0, 0.4335], ["Sn", "2a", 0.6603, 0, 0.5322], ["F", "2a", 0.2013, 0, 0.6907], ["F", "2a", 0.4958, 0, 0.2008], ["F", "4b", 0.2395, 0.2162, 0.2507], ["F", "4b", 0.4477, 0.2078, 0.6101]], "relaxed_in": "r²SCAN+rVV10", "starting_structure": "a calculated one from the Alexandria database"}, "ground_state": {"method": "r²SCAN+rVV10", "program": "dft", "energy_above_hull_meV_per_atom": 93, "magnetic_order": "none"}, "notes_on_the_results": {"notes": ["Light that passes straight through the layers has indices of 1.712 and 1.765, which differ by 0.053.", "The remaining notes are on the crystal's structure and ground state.", "The crystal's relaxation began in space group P1 with 9 atoms in the primitive cell, and ended within 0.03 Å of the higher symmetry of space group Cm."]}, "run_times": {"this_property": ["HSE06 single point (9 atoms, 3×3×3 k-mesh): 18 s on 16 vCPUs (Intel Xeon).", "HSE06 DFPT permittivity and Born charges with their ground state (9 atoms, 3×3×3 k-mesh, 4×4×4 k-mesh for the field's response in a reduced basis, 8×8×8 k-mesh for the sum of the electric susceptibility, 3×3×3 k-mesh for the exact exchange in that response): 19 min on 16 vCPUs (Intel Xeon).", "Together these used 5.3 vCPU-hours."]}}